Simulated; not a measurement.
{"material": "Ta2OsB2", "space_group": "P4/mnc (128)", "method": "Plane-wave PAW DFT in our DFT code, on a perfect, fully ordered crystal, which may really be disordered, or stable only at another pressure or temperature. The main method, r²SCAN, relaxed it at 0 K within its space group, and searched its primitive cell for a lower electronic or magnetic state. Its Fermi surface is in r²SCAN, PBEsol, LAK (the meta-GGA of Lebeda, Aschebrock and Kümmel), HSE06 and r²SCAN with spin–orbit coupling, all from that structure and any moments, with no further search. Spin–orbit coupling is left out unless it's named. The interpolated bands were cut into sheets at a row of energies, for a thermal mean at 295 K, and Chambers's formula was summed over the electrons' semiclassical orbits on them, without magnetic breakdown. Except in any section on phonons, the scattering isn't calculated. Every state is assumed to have either the same mean free path λ or the same relaxation time, whose size then cancels from the weak-field Hall coefficient. In r²SCAN, PBEsol, LAK and HSE06 the sheets are the program's coarser ones, since the run with the usual ones failed. The Hall tensors for assumed scattering in r²SCAN, PBEsol, LAK and HSE06, at 295 K, and any bands' parts of them, come instead from further runs, in which our own code summed the weak-field limit of Chambers's formula over the sheets' triangles, with no orbits. Those sheets were cut at the usual accuracy, though in PBEsol, LAK and HSE06 without the program's optional refinement.", "definitions": "The Hall tensor R is that of E = (R B) × J, and is negative for electrons. Its mean is a third of its trace. The Hall density is 1/|eR|, from that mean, and counts the carriers only for a single round pocket. ρλ is the resistivity times an equal path, and its mean is that of the mean conductivity. The Hall mobility is the size of the mean R over the mean resistivity, so in an anisotropic metal it mixes directions. It's left out where the anisotropy is extreme, or puts it above the mobility for every choice of axes. The ballistic conductance is per area of the named plane. x lies along a, y in the plane of a and b, and z at right angles to both.", "tests": "Our tests, as shares of a Hall tensor's largest component (or of 0.5e-10 m³/C, if that is more), for assumed scattering: in the main method, finer meshes and sheets moved about 4,000 metals' tensors at 0 K by a median 0.3%, about one in 100 by over 10%, and the worst by 56%. Our own sum over the triangles stands in for the orbits where the usual sheets failed, where ρλ differs over tenfold between directions, or where the tensors at 0 and 295 K lie very far apart. In PBEsol, VASP with BoltzTraP2 repeated 131 cells of up to 8 atoms within a median 2.5% for equal paths and 5% for equal times, though a tenth were over about 20% off, and the worst 73%. The finer settings moved the mean transverse magnetoresistance at 100 T nm by a median 0.3% of itself and up to 20%, where it's over 0.001%. HSE06's k-mesh is twice as coarse as the others', and neither it nor the phonons' meshes were tested.", "lab_check": "Our Hall coefficients missed their lab check, which was fixed beforehand for equal paths. In 15 nonmagnetic compounds at room temperature, two of them silicides and none an aluminide, the main method's differed from the measured ones by a median 59%, with one sign wrong, and 5 of 14 elements' signs were wrong too. For equal times the compounds' differed by 57%, with no sign wrong. With the phonons' own scattering they differed by 39%, with no sign wrong, in the 14 that gave a value. Most of the measurements are of films or were read off figures, and three doubtful ones were left out. Other studies of three of our worst misses, which we looked for only afterwards, differ from those used by up to tenfold and lie nearer to ours, so these figures may overstate our errors up to twofold.", "doubts": ["Some of these results are doubtful; see the notes after them."], "with_the_phonons'_scattering": "Its phonons weren't calculated, so its stability is unchecked too.", "Hall_coefficient_at_295_K_for_assumed_scattering_1e-10_m3_C": {"r²SCAN": {"equal_mean_free_paths": {"field along a": 4.36, "field along c": -5.89, "mean": 0.947}, "equal_relaxation_times": {"field along a": 2.64, "field along c": -7.75, "mean": -0.821}}, "PBEsol": {"equal_mean_free_paths": {"field along a": 4.17, "field along c": -5.09, "mean": 1.08}, "equal_relaxation_times": {"field along a": 2.53, "field along c": -7.32, "mean": -0.754}}, "LAK": {"equal_mean_free_paths": {"field along a": 4.67, "field along c": -6.8, "mean": 0.847}, "equal_relaxation_times": {"field along a": 2.61, "field along c": -8.54, "mean": -1.11}}, "HSE06": {"equal_mean_free_paths": {"field along a": 4.39, "field along c": -6.72, "mean": 0.687}, "equal_relaxation_times": {"field along a": 2.64, "field along c": -9.56, "mean": -1.43}}, "r²SCAN with spin–orbit coupling": {"equal_mean_free_paths": {"field along a": 6.92, "field along c": -13.9, "mean": -0.011}, "equal_relaxation_times": {"field along a": 3.17, "field along c": -14.6, "mean": -2.74}}}, "its_mean_for_equal_paths": {"sign": "It's within 0.05e-10 m³/C of zero in at least one method, so its sign is unsure.", "range_across_methods_1e-10_m3_C": 1.09, "as_percent_of_their_mean_size": 150.0, "equal_times_give_the_opposite_sign_in": ["r²SCAN", "PBEsol", "LAK", "HSE06"]}, "by_band_in_r²SCAN_for_equal_paths": {"about": "The bands near the Fermi level, upwards in energy, but for those with next to no part. Two that a screw axis sticks together on a face of the zone count as one.", "bands": [{"percent_of_the_conductivity": 56.7, "part_of_the_mean_Hall_coefficient_1e-10_m3_C": 6.11}, {"percent_of_the_conductivity": 43.2, "part_of_the_mean_Hall_coefficient_1e-10_m3_C": -5.15}, {"percent_of_the_conductivity": 0.0, "part_of_the_mean_Hall_coefficient_1e-10_m3_C": -0.013}]}, "magnetoresistance": {"about": "The rise of the resistivity in a field, in % and to no finer than 0.001, for equal paths. It depends only on the field times the path. A mean is over fields and currents along x, y and z. These values have no lab check.", "transverse_mean": {"r²SCAN": {"100 T nm": 4.1, "1000 T nm": 86.0}, "PBEsol": {"100 T nm": 4.2, "1000 T nm": 86.0}, "LAK": {"100 T nm": 4.2, "1000 T nm": 86.0}, "HSE06": {"100 T nm": 4.0, "1000 T nm": 86.0}, "r²SCAN with spin–orbit coupling": {"100 T nm": 2.8, "1000 T nm": 80.0}}, "longitudinal_mean": {"r²SCAN": {"100 T nm": 2.2, "1000 T nm": 33.0}, "PBEsol": {"100 T nm": 2.2, "1000 T nm": 33.0}, "LAK": {"100 T nm": 2.3, "1000 T nm": 35.0}, "HSE06": {"100 T nm": 2.3, "1000 T nm": 35.0}, "r²SCAN with spin–orbit coupling": {"100 T nm": 1.1, "1000 T nm": 20.0}}, "in_r²SCAN_at_100_T_nm": {"field along x": {"current along x": 2.8, "current along y": 4.4, "current along z": 2.9}, "field along y": {"current along x": 4.4, "current along y": 2.8, "current along z": 2.9}, "field along z": {"current along x": 5.1, "current along y": 5.1, "current along z": 1.1}}}, "Fermi_surface": {"r²SCAN": {"rho_lambda_1e-16_ohm_m2": {"along a": 18.4, "along c": 16.2, "mean": 17.6}, "mean_speed_1e5_m_s": 3.78, "ballistic_conductance_1e15_S_m2": {"(001)": 0.43, "(100)": 0.415, "(110)": 0.407, "(101)": 0.43, "(111)": 0.427}}, "PBEsol": {"rho_lambda_1e-16_ohm_m2": {"along a": 18.1, "along c": 16.6, "mean": 17.6}, "mean_speed_1e5_m_s": 3.6, "ballistic_conductance_1e15_S_m2": {"(001)": 0.423, "(100)": 0.421, "(110)": 0.413, "(101)": 0.43, "(111)": 0.429}}, "LAK": {"rho_lambda_1e-16_ohm_m2": {"along a": 19.0, "along c": 16.0, "mean": 17.9}, "mean_speed_1e5_m_s": 3.91, "ballistic_conductance_1e15_S_m2": {"(001)": 0.433, "(100)": 0.405, "(110)": 0.395, "(101)": 0.424, "(111)": 0.419}}, "HSE06": {"rho_lambda_1e-16_ohm_m2": {"along a": 19.1, "along c": 17.0, "mean": 18.4}, "mean_speed_1e5_m_s": 4.38, "ballistic_conductance_1e15_S_m2": {"(001)": 0.414, "(100)": 0.399, "(110)": 0.391, "(101)": 0.411, "(111)": 0.409}}, "r²SCAN with spin–orbit coupling": {"rho_lambda_1e-16_ohm_m2": {"along a": 25.9, "along c": 16.9, "mean": 22.0}, "mean_speed_1e5_m_s": 3.29, "ballistic_conductance_1e15_S_m2": {"(001)": 0.391, "(100)": 0.304, "(110)": 0.304, "(101)": 0.353, "(111)": 0.338}}}, "at_0_K": {"Hall_coefficient_1e-10_m3_C": {"r²SCAN": {"equal_mean_free_paths": {"field along a": 5.55, "field along c": -6.74, "mean": 1.45}, "equal_relaxation_times": {"field along a": 3.11, "field along c": -8.26, "mean": -0.682}}}, "largest_change_of_a_component_with_finer_meshes_and_sheets_in_r²SCAN": {"equal_mean_free_paths": {"1e-10_m3_C": 0.009, "percent_of_the_largest_component": 0.1}, "equal_relaxation_times": {"1e-10_m3_C": 0.015, "percent_of_the_largest_component": 0.2}}}, "copper_calculated_likewise": {"Hall_coefficient_at_295_K_1e-10_m3_C": {"with_the_phonons'_scattering": {"r²SCAN": -0.399, "PBEsol": -0.389, "RPBE": -0.477}, "equal_mean_free_paths": {"r²SCAN": -0.357, "PBEsol": -0.358, "LAK": -0.35, "HSE06": -0.375}, "equal_relaxation_times": {"r²SCAN": -0.452, "PBEsol": -0.453, "LAK": -0.444, "HSE06": -0.472}}, "transverse_magnetoresistance_at_100_T_nm_percent": {"r²SCAN": 0.027, "PBEsol": 0.027, "LAK": 0.027, "HSE06": 0.028}}, "structure_in_r²SCAN": {"conventional_cell": {"lengths_A": [5.8795, 5.8795, 6.8612], "angles_deg": [90.0, 90.0, 90.0]}, "primitive_vectors_A": [[5.8795, 0.0, 0.0], [0.0, 5.8795, 0.0], [0.0, 0.0, 6.8612]], "fractional_sites": [["Ta", 0.1642, 0.314, 0.0], ["Ta", 0.8358, 0.686, 0.0], ["Ta", 0.686, 0.1642, 0.0], ["Ta", 0.314, 0.8358, 0.0], ["Ta", 0.3358, 0.814, 0.5], ["Ta", 0.6642, 0.186, 0.5], ["Ta", 0.814, 0.6642, 0.5], ["Ta", 0.186, 0.3358, 0.5], ["Os", 0.0, 0.0, 0.2788], ["Os", 0.5, 0.5, 0.2212], ["Os", 0.0, 0.0, 0.7212], ["Os", 0.5, 0.5, 0.7788], ["B", 0.1145, 0.6145, 0.25], ["B", 0.8855, 0.3855, 0.25], ["B", 0.3855, 0.1145, 0.25], ["B", 0.6145, 0.8855, 0.25], ["B", 0.8855, 0.3855, 0.75], ["B", 0.1145, 0.6145, 0.75], ["B", 0.6145, 0.8855, 0.75], ["B", 0.3855, 0.1145, 0.75]]}, "notes_on_the_results": {"doubts": ["In HSE06 the program warned of a possible lower state, with a gap or unpaired spins, though true metals can get that warning too. None was searched for.", "The mean Hall coefficient's sign depends on the scattering: r²SCAN's for equal paths is the opposite of that for equal times, and so may be wrong.", "In r²SCAN its bands' parts of the mean Hall coefficient for equal paths nearly cancel, so unequal scattering could change even its sign."]}, "run_times": ["r²SCAN relaxation of the crystal, with a search for lower electronic states, in our DFT code (20 atoms): 241 s on 32 vCPUs (Intel Xeon).", "r²SCAN Fermi sheets at 295 K, with their orbits in a magnetic field, in our DFT code, in which at least one calculation stopped for want of memory: 126 s on 16 vCPUs (AMD EPYC).", "r²SCAN Fermi sheets at 295 K, with their orbits in a magnetic field, in our DFT code (20 atoms): 139 s on 16 vCPUs (Intel Xeon).", "r²SCAN Fermi sheets at 0 K, with their orbits in a magnetic field, in our DFT code, 2 runs (20 atoms): 53 to 115 s each on 16 vCPUs (Intel Xeon).", "PBEsol Fermi sheets at 295 K, with their orbits in a magnetic field, in our DFT code, in which at least one calculation stopped for want of memory: 81 s on 16 vCPUs (AMD EPYC).", "PBEsol Fermi sheets at 295 K, with their orbits in a magnetic field, in our DFT code (20 atoms): 60 s on 16 vCPUs (Intel Xeon).", "LAK Fermi sheets at 295 K, with their orbits in a magnetic field, in our DFT code, in which at least one calculation stopped for want of memory: 209 s on 16 vCPUs (Intel Xeon).", "LAK Fermi sheets at 295 K, with their orbits in a magnetic field, in our DFT code (20 atoms): 308 s on 16 vCPUs (Intel Xeon).", "HSE06 Fermi sheets at 295 K, with their orbits in a magnetic field, in our DFT code, in which at least one calculation stopped for want of memory: 186 s on 16 vCPUs (AMD EPYC).", "HSE06 Fermi sheets at 295 K, with their orbits in a magnetic field, in our DFT code (20 atoms): 170 s on 16 vCPUs (Intel Xeon).", "r²SCAN with spin–orbit coupling Fermi sheets at 295 K, with their orbits in a magnetic field, in our DFT code (20 atoms): 248 s on 16 vCPUs (AMD EPYC).", "r²SCAN Fermi sheets at 295 K, for the sum over their triangles, in our DFT code (20 atoms): 223 s on 16 vCPUs (AMD EPYC).", "PBEsol Fermi sheets at 295 K, for the sum over their triangles, in our DFT code (20 atoms): 44 s on 16 vCPUs (Intel Xeon).", "LAK Fermi sheets at 295 K, for the sum over their triangles, in our DFT code (20 atoms): 36 s on 16 vCPUs (AMD EPYC).", "HSE06 Fermi sheets at 295 K, for the sum over their triangles, in our DFT code (20 atoms): 174 s on 16 vCPUs (AMD EPYC)."]}